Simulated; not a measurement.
{"formula": "KYP2Se6", "space_group": "P2_12_12_1", "property": "band gap", "method": {"name": "HSE06, without phonons or spin–orbit coupling, but for the values that name the coupling", "program": "dft", "known_error": "In our tests on 150 semiconductors to which it gave 1 to 4 eV, HSE06 missed the measured gap by 0.3 eV on average, and was up to about 1 eV too narrow in ionic ones."}, "notes": ["HSE06's band edges were sought on its k-mesh, at points where the ground state's bands lie at or near their edges, and where its own levels pointed to a narrower gap. So a place that symmetry doesn't fix is usually taken from those bands, and is only rough.", "Coordinates of k are in the reciprocal axes of the conventional cell."], "values": {"band_gap_eV": 2.81, "gap_type": "indirect", "valence_top_at": "near k = (0, 0.2, 0)", "conduction_bottom_at": "Γ", "least_direct_gap_eV": 2.85, "least_direct_gap_at": "Γ", "band_gap_with_spin_orbit_eV": 2.77}, "structure": {"cell": {"a": 6.743, "b": 7.414, "c": 21.551}, "sites": [["K", "4a", 0.1205, 0.02, 0.4959], ["Y", "4a", 0.2162, 0.1784, 0.2511], ["P", "4a", 0.176, 0.4467, 0.3906], ["P", "4a", 0.1913, 0.3284, 0.8354], ["Se", "4a", 0.0671, 0.8735, 0.3324], ["Se", "4a", 0.0782, 0.8647, 0.169], ["Se", "4a", 0.089, 0.7381, 0.6268], ["Se", "4a", 0.1087, 0.7674, 0.8819], ["Se", "4a", 0.1165, 0.5416, 0.4828], ["Se", "4a", 0.1297, 0.4509, 0.7433]], "relaxed_in": "r²SCAN+rVV10", "starting_structure": "a measured one from the Crystallography Open Database"}, "ground_state": {"method": "r²SCAN+rVV10", "program": "dft", "energy_above_hull_meV_per_atom": 0, "band_gap_eV": 2.26, "magnetic_order": "none"}, "notes_on_the_results": {"notes": ["At their nearest, the two edges' k-points lie 0.17 Å⁻¹ apart.", "The gap with spin–orbit coupling is HSE06's, less the 0.04 eV that the coupling takes from the gap in r²SCAN on this structure."]}, "run_times": {"this_property": ["HSE06 single point with band energies (40 atoms, 9 k-points, bands at 8 k-points): 2.2 min on 32 vCPUs (Intel Xeon).", "r²SCAN single point (40 atoms, 12 k-points): 74 s on 4 vCPUs (Intel Xeon).", "r²SCAN single point (40 atoms, 40 k-points): 50 s on 16 vCPUs (Intel Xeon).", "r²SCAN single point with band energies, 3 runs (40 atoms, 12 k-points): from 31 s (bands at 6 k-points) to 1.7 min (bands at 49 k-points) on 16 vCPUs (Intel Xeon), summing to 3.2 min.", "r²SCAN+SOC single point with band energies (40 atoms, 12 k-points, with a search for the band edges over many further k-points): 15 min on 16 vCPUs (Intel Xeon).", "Together these used 6.3 vCPU-hours.", "Of these, the runs added for a study of the band edges with spin–orbit coupling (methods run: r²SCAN, r²SCAN+SOC) used 5.1 vCPU-hours.", "A calculation may also rest on runs that weren't added for it."]}}